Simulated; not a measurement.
{"formula": "Li2In2GeSe6", "space_group": "Cc", "property": "a U for most anions' p and metals' d shells, and the gap", "method": {"name": "ACBN0, starting from the crystal as relaxed in r²SCAN+rVV10", "program": "Octopus 16.4; Quantum ESPRESSO 7.5", "run_in": "PBEsol+U by ACBN0", "as_run": ["Octopus calculated a U, less its J, for each shell below, from its own orbitals and occupations by ACBN0, self-consistently in PBEsol, without spin or spin–orbit coupling and with no atom moved."], "by_quantity": ["band gap: PBEsol with ACBN0's U's"], "in_general": "ACBN0 gives most anions' p shells and most metals' filled or filling d shells a U, from their Hartree–Fock energy, self-consistently in PBEsol without spin–orbit coupling. Its orbitals aren't orthogonalised, which can change gaps by 1 eV. A magnet starts from its ground state's order, and its orbitals' states aren't searched. On 67 crystals, four magnetic, our tests missed measured gaps by 0.5 eV on average, and by up to 2.4. Octopus calculates the U's and the bands, and Quantum ESPRESSO checks the gap with the same U's. Our own scripts read the gaps from them."}, "notes": ["Octopus calculated a U, less its J, for each shell below, from its own orbitals and occupations by ACBN0, self-consistently in PBEsol, without spin or spin–orbit coupling and with no atom moved.", "The band edges were sought on the k-mesh, and at the ground state's own edges and nearest valleys."], "structure": {"cell": {"a": 12.762, "b": 7.449, "c": 12.694, "beta": 110.04}, "sites": [["Li", "4a", 0, 0.1005, 0], ["Li", "4a", 0.211, 0.2947, 0.6676], ["In", "4a", 0.0234, 0.4068, 0.3142], ["In", "4a", 0.3458, 0.0702, 0.0102], ["Ge", "4a", 0.275, 0.2336, 0.2517], ["Se", "4a", 0.0182, 0.2549, 0.4971], ["Se", "4a", 0.1965, 0.2623, 0.0577], ["Se", "4a", 0.2031, 0.9775, 0.3061], ["Se", "4a", 0.2299, 0.4859, 0.3371], ["Se", "4a", 0.3972, 0.2301, 0.6235], ["Se", "4a", 0.4684, 0.2491, 0.3031]], "relaxed_in": "r²SCAN+rVV10", "starting_structure": "a measured one from the Crystallography Open Database"}, "values": {"band_gap_by_ACBN0_in_eV": 1.88, "mean_U_of_the_most_electronegative_anion's_p_shell_by_ACBN0_in_eV": 4.6}, "notes_on_the_results": {"notes": ["Hubbard U: Ge 3d 20.72, In1 4d 16.01, In2 4d 16.01, Se1 4p 4.89, Se2 4p 4.53, Se3 4p 4.52, Se4 4p 4.56, Se5 4p 4.90 and Se6 4p 4.50 eV. No other shell gets one. A state counts towards a U by its share on that shell, so the U is smaller, often by half, where the shell's band mixes with another.", "Band gap: those U's give 1.88 eV (Quantum ESPRESSO, which checks it, gives 1.92 eV). It is direct. In plain PBEsol, on the same structure, the gap is 1.19 eV."]}, "run_times": {"this_calculation": ["Octopus, PBEsol ACBN0 self-consistent DFT+U ground state with a second run without U (22 atoms, 2×2×2 k-mesh, 76×44×44 real-space grid): 80 min on 16 vCPUs (AMD EPYC)."]}}